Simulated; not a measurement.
{"material": "amorphous Bi₅₂Al₃₂Zr₁₆ oxide", "family": "optical oxide films and glasses", "design": {"base": "Bi", "second": "Zr", "second_percent": 16, "third": "Al", "third_percent": 32, "fourth": null, "fourth_percent": 0}, "nominal_atomic_percent": {"Al": 12.4, "Bi": 20.16, "O": 61.24, "Zr": 6.2}, "method": "One cell of this glass, which learned potentials quenched from the melt and DFT then relaxed. One cell's values scatter about the glass's. Springs kept the hot anions from pairing. So fast a quench leaves more disorder than a real glass has, and the composition may really crystallise or unmix. VASP then calculated the cells in r²SCAN+rVV10 at one k-point, without spin. A cell counts as relaxed if no force is over 0.15 eV/Å. A learned potential proposes how the ions follow a strain or a field, and directions in which it slides are pinned. That can leave one cell's modulus a fifth too high. The moduli are Voigt's averages, an upper bound. Neighbours are counted within 1.32 times the cation's usual distance to its three nearest anions, and their means are over the cations. The mean bond length averages each kind of bond's median. The formation energy is from the elements' crystals and molecules, whose runs had their own cutoff and k-meshes, with no correction. The electrons' responses are plain r²SCAN's. ε∞ and the Born charges are from our DFT code, by perturbation theory on a 3×3×3 mesh, and the ions' part of κ from its r²SCAN+rVV10 forces at one k-point. For the charges and the ions' part, our DFT code first relaxed each cell's atoms and volume again, in r²SCAN+rVV10. ε∞, the other values and any relaxed structure shown are of the cells as VASP had relaxed them. The spectrum is VASP's, of independent electrons on a 2×2×2 mesh, with the empty bands raised by HSE06's shift. Tauc's line is fitted where α is 30,000 to 200,000 per cm, and no gap is given where it ends well below the cells' lowest transitions. The index is at 633 nm, from our DFT code's ε∞, with that spectrum's dispersion.", "check_against_measurements": {"summary": "Against measurements on dense films and bulk glasses of oxides and oxynitrides, this method's mean error, and its root-mean-square error in a change, were: density 1% low and 5% (45 cases); Young's modulus 18% low and 21% (29 cases); index 1% high and 3% (34 cases); dielectric constant κ 3% low and 37% (76 cases); Tauc gap 13% low and 23% (31 cases, and 1 with no value). Over amorphous materials of all sorts, they were 1% high and 2% for 50 bond lengths, and 1% high and 13% for 53 coordination numbers. No formation energy or thermal conductivity was compared. Those cases had ε∞, the Born charges and the forces from VASP, so the index and κ with our DFT code's haven't been compared with measurements.", "properties": {"density": {"bar": "met", "least_change_taken_as_resolved": "12%"}, "Young's modulus": {"bar": "missed, with an error in a change of 21% (23% among films), against a bar of 11% and 64% for predicting no change", "least_change_taken_as_resolved": "26%"}, "refractive index": {"bar": "missed, with an error in a change of 4.1% among films, against a bar of 3.5% and 19% for predicting no change", "least_change_taken_as_resolved": "7%"}, "dielectric constant κ": {"bar": "missed, with an error in a change of 37% (45% among films), against a bar of 15% and 90% for predicting no change", "least_change_taken_as_resolved": "57%"}, "Tauc gap": {"bar": "missed, with an error in a change of 23%, against a bar of 9% and 39% for predicting no change", "least_change_taken_as_resolved": "26%"}, "mean bond length": {"bar": "missed, with an error in a change of 2.7% among films, against a bar of 2% and 22% for predicting no change", "least_change_taken_as_resolved": "4%"}, "mean coordination number": {"bar": "missed, with an error in a change of 13% (15% among films), against a bar of 10% and 69% for predicting no change", "least_change_taken_as_resolved": "17%"}}}, "atoms_in_the_cell": {"Al": 12, "Bi": 20, "O": 60, "Zr": 6}, "density_g_per_cm3": 6.838, "youngs_modulus_gpa": 73.09, "mean_coordination": 5.026, "mean_bond_length_angstrom": 2.103, "formation_energy_ev_per_atom": -2.303, "static_dielectric_constant": 22.599, "refractive_index": 2.193, "tauc_gap_ev": 3.491, "bulk_modulus_gpa": 52.697, "shear_modulus_gpa": 28.802, "electronic_dielectric_constant": 4.547, "hse06_gap_between_levels_at_gamma_ev": 3.712, "failures": [], "structure_from_the_learned_potential": {"cubic_cell_side_angstrom": 11.435, "positions_angstrom": {"Al": [[11.195, 4.307, 8.099], [2.215, 2.837, 9.25], [3.08, 6.461, 4.943], [1.746, 10.437, 0.435], [0.807, 6.938, 6.507], [2.079, 0.435, 4.191], [7.732, 8.798, 8.307], [9.159, 0.245, 9.343], [9.645, 6.979, 6.686], [10.258, 11.248, 1.296], [2.812, 5.125, 8.015], [1.086, 0.278, 9.115]], "Bi": [[8.022, 3.888, 5.394], [7.234, 10.711, 5.343], [7.349, 1.514, 1.016], [4.76, 0.04, 10.303], [1.681, 3.458, 5.339], [2.603, 9.634, 6.537], [5.08, 2.868, 3.398], [4.612, 10.808, 2.873], [2.723, 7.633, 10.653], [11.195, 5.852, 0.323], [11.385, 8.864, 8.691], [7.631, 9.065, 11.296], [9.639, 8.166, 2.821], [1.907, 1.972, 0.903], [10.526, 1.006, 6.532], [4.936, 3.96, 11.211], [7.608, 5.446, 8.881], [6.781, 7.25, 4.676], [4.062, 1.61, 6.956], [2.428, 5.24, 2.272]], "O": [[9.793, 0.42, 11.128], [3.182, 7.051, 3.159], [6.433, 8.212, 9.362], [7.673, 9.097, 3.95], [4.217, 7.34, 5.961], [1.275, 10.316, 10.203], [10.791, 0.671, 8.746], [3.148, 5.931, 0.301], [7.079, 6.314, 2.794], [3.128, 3.088, 10.724], [10.302, 4.103, 9.58], [8.571, 0.607, 7.523], [9.578, 0.981, 2.43], [5.574, 0.993, 8.414], [0.45, 4.178, 3.913], [6.6, 2.433, 6.166], [8.659, 3.495, 0.35], [3.471, 1.189, 3.335], [0.613, 7.301, 10.451], [1.523, 7.439, 4.946], [0.067, 2.892, 7.051], [5.189, 10.635, 4.917], [8.881, 7.483, 8.17], [8.493, 3.996, 7.491], [3.325, 4.763, 4.303], [2.194, 8.881, 1.087], [1.602, 7.8, 7.884], [6.258, 3.76, 9.161], [3.446, 3.471, 7.943], [2.614, 1.155, 8.617], [6.424, 10.715, 0.185], [6.082, 1.011, 2.775], [2.462, 0.419, 5.901], [8.686, 6.546, 5.31], [9.488, 2.401, 5.081], [3.14, 0.119, 0.47], [6.445, 6.215, 7.337], [5.488, 1.827, 11.28], [9.239, 4.196, 3.093], [0.584, 11.374, 1.327], [11.175, 9.373, 3.451], [2.113, 5.56, 6.441], [10.917, 5.742, 7.075], [6.571, 3.493, 1.876], [3.831, 6.303, 8.804], [8.46, 10.002, 9.454], [10.881, 8.196, 6.504], [11.198, 2.939, 1.17], [8.358, 1.795, 9.752], [9.19, 6.398, 0.677], [0.932, 1.894, 10.3], [0.99, 10.511, 7.688], [0.699, 1.494, 4.037], [3.902, 3.604, 1.792], [9.377, 9.67, 1.244], [4.071, 9.456, 8.046], [0.258, 7.044, 2.06], [1.391, 4.45, 8.871], [2.42, 10.225, 3.634], [6.973, 9.169, 6.782]], "Zr": [[8.104, 4.944, 1.746], [4.993, 7.624, 7.801], [1.493, 8.459, 3.055], [7.166, 2.248, 8.143], [10.145, 2.55, 10.813], [10.56, 2.602, 3.186]]}}, "structure_relaxed_by_dft": {"cubic_cell_side_angstrom": 11.344, "positions_angstrom": {"Al": [[11.108, 4.278, 8.032], [2.219, 2.812, 9.158], [3.064, 6.439, 4.884], [1.727, 10.345, 0.445], [0.8, 6.895, 6.451], [2.02, 0.445, 4.123], [7.679, 8.708, 8.282], [9.078, 0.207, 9.291], [9.558, 6.922, 6.611], [10.177, 11.139, 1.331], [2.81, 5.091, 7.944], [1.082, 0.291, 9.049]], "Bi": [[7.933, 3.887, 5.326], [7.129, 10.68, 5.348], [7.299, 1.45, 1.015], [4.729, 11.306, 10.19], [1.669, 3.443, 5.278], [2.582, 9.572, 6.473], [5.033, 2.825, 3.417], [4.575, 10.675, 2.882], [2.761, 7.588, 10.527], [11.059, 5.784, 0.283], [11.279, 8.791, 8.657], [7.592, 8.902, 11.303], [9.545, 8.049, 2.889], [1.993, 1.984, 0.914], [10.47, 0.96, 6.467], [4.965, 3.931, 11.115], [7.531, 5.396, 8.824], [6.653, 7.204, 4.637], [4.055, 1.547, 6.865], [2.448, 5.242, 2.209]], "O": [[9.729, 0.386, 11.06], [3.19, 7.059, 3.128], [6.387, 8.076, 9.319], [7.532, 9.06, 3.921], [4.177, 7.357, 5.897], [1.248, 10.224, 10.124], [10.69, 0.712, 8.69], [3.327, 5.921, 0.3], [6.949, 6.322, 2.697], [3.103, 3.123, 10.635], [10.205, 4.107, 9.513], [8.49, 0.518, 7.462], [9.479, 1.007, 2.409], [5.574, 0.899, 8.315], [0.458, 4.221, 3.829], [6.542, 2.346, 6.07], [8.614, 3.458, 0.36], [3.422, 1.179, 3.268], [0.631, 7.244, 10.352], [1.498, 7.393, 4.894], [0.112, 2.863, 6.997], [5.048, 10.582, 4.983], [8.811, 7.377, 8.122], [8.442, 3.942, 7.431], [3.346, 4.753, 4.234], [2.206, 8.794, 1.072], [1.611, 7.752, 7.819], [6.162, 3.691, 9.046], [3.411, 3.43, 7.829], [2.653, 1.109, 8.58], [6.368, 10.579, 0.236], [6.072, 0.956, 2.838], [2.349, 0.464, 5.845], [8.621, 6.529, 5.21], [9.418, 2.41, 5.037], [3.131, 0.098, 0.469], [6.402, 6.147, 7.208], [5.424, 1.78, 11.183], [9.146, 4.265, 3.082], [0.586, 11.238, 1.387], [11.06, 9.317, 3.515], [2.118, 5.524, 6.371], [10.834, 5.691, 6.988], [6.505, 3.447, 1.882], [3.841, 6.248, 8.737], [8.408, 9.874, 9.431], [10.78, 8.152, 6.454], [11.147, 2.962, 1.14], [8.276, 1.758, 9.689], [9.049, 6.392, 0.589], [0.942, 1.88, 10.2], [0.936, 10.456, 7.614], [0.675, 1.538, 3.965], [3.852, 3.536, 1.773], [9.296, 9.562, 1.288], [4.045, 9.41, 8.036], [0.201, 7.01, 2.041], [1.389, 4.438, 8.808], [2.398, 10.144, 3.615], [6.881, 9.072, 6.771]], "Zr": [[7.992, 4.927, 1.698], [4.987, 7.599, 7.733], [1.452, 8.401, 3.014], [7.129, 2.199, 8.052], [10.098, 2.502, 10.712], [10.463, 2.656, 3.129]]}}, "run_times": ["r²SCAN response to a field in our DFT code, 8 runs (98 atoms): 28 to 33 s each on one H100.", "r²SCAN+rVV10 relaxation in our DFT code, 4 runs (98 atoms): 52 to 171 s each on 8 vCPUs (AMD EPYC, Intel Xeon).", "r²SCAN+rVV10 force constants in our DFT code, along moves proposed by the learned potential PET-MAD-S 1.6, 4 runs (98 atoms): 151 to 380 s each on 8 vCPUs (AMD EPYC, Intel Xeon)."]}